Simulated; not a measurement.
{"formula": "Sc3Mo", "space_group": "Pnma", "property": "electric field gradients and quadrupole couplings", "method": {"name": "r²SCAN", "program": "dft", "known_error": "In our tests on 74 crystals, 83 quadrupole couplings of various elements lay typically 10% from the measured ones, and within 25% four times in five, though small ones can be far off."}, "notes": ["The gradients are for atoms at rest. Vzz is the tensor's principal value of largest size. A coupling is the size of eQVzz/h, for the isotope's tabulated quadrupole moment Q (Stone, IAEA, INDC(NDS)-0833, 2021). A site's number counts its element's sites in the structure's order."], "caution": "Some of these results are doubtful; see the notes after them.", "values": {"sites": {"Sc1": {"Vzz_1e21_V_per_m2": 3.41, "asymmetry": 0.86, "Vzz_axis": "along b", "isotope": "45Sc", "quadrupole_coupling_size_MHz": 18.2, "highest_NQR_line_MHz": 3.58}, "Sc2": {"Vzz_1e21_V_per_m2": -2.78, "asymmetry": 0.85, "Vzz_axis": "towards a neighbouring Mo", "isotope": "45Sc", "quadrupole_coupling_size_MHz": 14.8, "highest_NQR_line_MHz": 2.92}, "Mo": {"Vzz_1e21_V_per_m2": -5.92, "asymmetry": 0.92, "isotope": "95Mo", "quadrupole_coupling_size_MHz": 3.15, "highest_NQR_line_MHz": 0.843}}}, "structure": {"cell": {"a": 7.523, "b": 8.535, "c": 5.517}, "sites": [["Sc", "4c", 0.0326, 0.25, 0.1062], ["Sc", "8d", 0.1742, 0.066, 0.6125], ["Mo", "4c", 0.373, 0.25, 0.9313]], "relaxed_in": "r²SCAN", "starting_structure": "a calculated one from the Alexandria database"}, "ground_state": {"method": "r²SCAN", "program": "dft", "energy_above_hull_meV_per_atom": 122, "magnetic_order": "none"}, "notes_on_the_results": {"notes": ["At Mo, a coarser mesh of k-points may change the gradient by up to a quarter, or by 0.04 × 10²¹ V/m² where it is small.", "Where the asymmetry is near 1, Vzz's sign and axis say little."]}, "run_times": {"this_property": ["r²SCAN single point with electric field gradients, 2 runs (16 atoms): 22 s (240 k-points) and 27 s (540 k-points) on 16 vCPUs (Intel Xeon)."]}}